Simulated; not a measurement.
{"formula": "Li2SrPuCl8", "space_group": "P2/m", "property": "band gap", "method": {"name": "HSE06, without phonons or spin–orbit coupling", "program": "dft", "known_error": "We have no test on such magnets, and in our tests on four magnetic dioxides of actinides HSE06 missed the measured gap by 0.3 eV on average."}, "notes": ["The least direct gap is taken within one spin.", "HSE06's band edges were sought on its k-mesh, at points where the ground state's bands lie at or near their edges, and where its own levels pointed to a narrower gap. So a place that symmetry doesn't fix is usually taken from those bands, and is only rough.", "Spin–orbit coupling, which is left out, splits a partly filled f shell, and may change this gap markedly.", "Coordinates of k are in the reciprocal axes of the conventional cell.", "The remaining notes are on the crystal's structure and ground state.", "A partly filled 5f shell has several states in r²SCAN, and a calculation can end in one that is up to 0.1 eV per atom above the lowest, with another gap and another ranking of the magnetic orders.", "r²SCAN puts the filled 5f levels of plutonium too high and the empty ones too low, so the real gap may be much wider than r²SCAN's, as it was by 1.5 to 2 eV in our tests of three dioxides.", "r²SCAN+rVV10 can choose the wrong magnetic order, or give one to a crystal that really has none."], "caution": "The crystal's structure or ground state is in some doubt; see the notes after the results.", "values": {"band_gap_eV": 2.48, "gap_type": "indirect, but nearly direct", "valence_top_at": "near k = (0.5, 0.5, −0.33)", "conduction_bottom_at": "zone-boundary point k = (0.5, 0.5, 0)", "least_direct_gap_eV": 2.49, "least_direct_gap_at": "zone-boundary point k = (0.5, 0, 0)", "band_gap_with_spin_orbit_eV": null}, "structure": {"cell": {"a": 6.028, "b": 8.603, "c": 6.11, "beta": 94.04}, "sites": [["Li", "2i", 0, 0.1963, 0], ["Sr", "1g", 0.5, 0, 0.5], ["Pu", "1h", 0.5, 0.5, 0.5], ["Cl", "2m", 0.2116, 0, 0.84], ["Cl", "2n", 0.2422, 0.5, 0.8124], ["Cl", "4o", 0.2604, 0.2709, 0.3177]], "relaxed_in": "r²SCAN+rVV10", "starting_structure": "a calculated one from the Alexandria database"}, "ground_state": {"method": "r²SCAN+rVV10", "program": "dft", "energy_above_hull_meV_per_atom": 72, "band_gap_eV": 1.18, "band_gap_with_spin_orbit_eV": 1.06, "magnetic_order": "ferromagnetic", "kind_of_order_is_decided_in_this_method": false}, "notes_on_the_results": {"notes": ["Both edges belong to the majority spin.", "HSE06 with spin–orbit coupling isn't set up here for magnets. The change that the coupling makes in r²SCAN+rVV10 would leave a gap of 2.36 eV, but what it does to this partly filled shell there needn't hold in HSE06.", "The remaining notes are on the crystal's structure and ground state.", "The ground state's moments on plutonium are the spins alone, without the orbital moments that spin–orbit coupling brings. The real moments on plutonium, and their order, may be quite different, or they may vanish.", "The magnetic order is undecided, since the lowest states are too close to rank with confidence.", "A run with spin–orbit coupling can settle in several states, so it was started both afresh and from the saved density of a run without the coupling. The start from the density gives the values with the coupling, since it ended 14 meV per Pu atom below the fresh start, which had a gap of 1.24 eV. These starts can't rule out a still lower state. Each run that read the density was on the DFT code, and its time includes a repeat of the run that saved it."]}, "run_times": {"this_property": ["HSE06 single point with band energies, 2 runs (12 atoms, 24 k-points, bands at 5 k-points, spin-polarised): 4.3 to 8.4 min each on 16 vCPUs (Intel Xeon).", "PBEsol+U single point, 2 runs (12 atoms, 8 k-points, spin-polarised): 25 to 30 s each on 4 vCPUs (Intel Xeon).", "PBEsol+U search for the lowest filling of the orbitals (12 atoms, 8 k-points, spin-polarised, light settings): 80 s on 4 vCPUs (Intel Xeon).", "Together these used 3.5 vCPU-hours."]}}